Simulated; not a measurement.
{"material": "amorphous C₈₇Si₁₃ at 2.571 g/cm³", "nominal_atomic_percent": {"C": 87.0, "Si": 13.0}, "how_its_cells_were_made": "Learned potentials (NEPs) cooled 6 melts of about 100 atoms (starting temperature 4400 to 5300 K) at 47 to 660 K/ps, at the stated density. Of several coolings of each, the amorphous one of lowest energy was annealed by the learned potential PET-MAD. The amorphous ones were 3 from NEP89. VASP, in r²SCAN+rVV10 without spin, then relaxed each glass's atoms at 0 K. Springs hindered gas molecules from forming while it was hot. The density is an input. So fast a quench leaves far more dangling bonds than a real film has, and the composition may really crystallise or unmix.", "cell": "Number 2 of 3. One cell's values scatter about the glass's.", "atoms_in_the_cell": {"C": 87, "Si": 13}, "structure": {"method": "A learned potential's quench, last relaxed in r²SCAN+rVV10 by our DFT code.", "cubic_cell_side_angstrom": 9.693, "positions_angstrom": {"C": [[6.99, 6.68, 8.2], [8.41, 7.08, 8.14], [0.84, 0.65, 7.02], [1.18, 3.06, 2.27], [2.99, 2.99, 5.76], [6.48, 1.07, 4.46], [5.49, 3.0, 0.27], [0.63, 2.66, 0.87], [5.78, 9.67, 5.11], [5.98, 4.71, 8.24], [8.71, 3.81, 7.81], [8.73, 5.38, 2.19], [2.89, 3.35, 0.57], [7.8, 3.34, 8.76], [9.3, 8.33, 1.72], [1.93, 9.64, 4.87], [4.27, 8.39, 6.36], [5.0, 4.66, 2.24], [1.65, 2.92, 9.64], [2.74, 2.28, 7.24], [7.65, 7.27, 2.9], [8.75, 7.48, 0.82], [2.53, 9.65, 9.61], [2.62, 0.4, 2.3], [0.7, 8.18, 8.84], [7.62, 0.71, 9.32], [4.67, 0.4, 1.24], [1.9, 6.12, 6.31], [8.29, 2.71, 4.31], [3.2, 0.42, 1.02], [4.06, 2.43, 8.14], [6.11, 7.83, 7.82], [5.37, 6.45, 0.51], [5.07, 7.87, 0.27], [9.35, 8.82, 4.14], [8.95, 7.2, 6.78], [6.69, 5.57, 7.1], [3.27, 3.34, 3.28], [4.42, 9.54, 5.4], [4.06, 3.89, 5.84], [8.26, 0.97, 6.24], [1.68, 5.95, 3.82], [9.19, 7.5, 9.19], [9.61, 3.4, 4.58], [5.79, 3.52, 1.6], [7.6, 3.22, 3.2], [6.45, 2.64, 2.65], [2.69, 6.95, 3.75], [6.32, 3.36, 8.71], [4.8, 0.85, 2.67], [2.62, 3.23, 2.04], [5.94, 1.5, 3.24], [1.55, 3.06, 8.11], [6.71, 5.9, 0.97], [3.28, 0.29, 4.62], [3.6, 0.6, 3.28], [5.53, 6.19, 6.37], [0.06, 2.72, 7.82], [1.29, 9.01, 0.12], [3.02, 9.61, 8.26], [6.49, 4.8, 1.9], [0.04, 4.61, 5.23], [6.5, 8.37, 5.34], [4.02, 8.81, 7.81], [5.17, 5.92, 4.99], [4.38, 4.17, 3.47], [0.91, 9.42, 3.88], [9.52, 1.51, 6.91], [0.71, 9.09, 1.43], [2.24, 0.73, 7.29], [1.19, 5.53, 5.11], [5.66, 7.72, 6.45], [4.3, 5.78, 1.39], [1.61, 9.38, 6.25], [5.12, 8.3, 8.61], [4.62, 4.6, 4.73], [4.63, 8.57, 1.32], [5.53, 2.03, 7.94], [6.31, 5.81, 9.24], [7.7, 1.61, 4.99], [1.36, 9.62, 2.53], [2.38, 2.97, 4.38], [1.07, 2.89, 3.8], [8.7, 8.2, 3.03], [4.07, 2.96, 9.45], [7.89, 6.58, 1.56], [7.77, 4.49, 2.56]], "Si": [[6.1, 7.16, 3.89], [8.49, 5.22, 6.55], [0.91, 5.13, 2.3], [8.34, 8.67, 5.7], [2.14, 5.04, 7.93], [4.11, 7.28, 2.6], [8.85, 2.07, 9.52], [3.41, 6.94, 5.43], [4.37, 4.88, 7.39], [2.57, 5.33, 0.59], [1.05, 7.74, 7.04], [5.92, 1.19, 0.07], [6.99, 0.97, 7.64]]}}, "density": {"method": "It's an input.", "g_per_cm3": 2.57}, "pressure": {"method": "The static pressure at that density, in r²SCAN+rVV10 by our DFT code.", "known_error": "It was within 1.5 GPa of VASP's in 19 films. It depends on the quench, and isn't a prediction of a deposited film's stress.", "gpa": 1.9}, "thermal_conductivity": {"method": "Calculated by the harmonic theory of Allen and Feldman, in r²SCAN+rVV10 without spin, by our plane-wave PAW DFT code. That relaxed the cell's atoms again at its volume, to 0.003 eV/Å, and found its force constants by perturbation theory, at 500 eV and the k-point (¼, ¼, ¼). They were interpolated to 4×4×4 wavevectors. The long-ranged forces of the Born charges are left out in this cell, where the filled and empty levels at that k-point, which may be a defect's, lie within 0.5 eV, and the levels there are smeared by 0.05 eV. A mode's diffusivity sums its couplings to the others by the heat flux, and we gave that sum's delta function a Gaussian's standard deviation of 2.4 meV, which is four spacings of the lower half of the modes. The modes have Bose–Einstein statistics, and the structure is frozen at every temperature. Anharmonicity, the long free paths of sound waves, any electrons' heat and a film's interfaces are left out.", "known_error": "It failed its check, and can read far too low. For 17 films of silicon nitride, silicon and carbon at room temperature, it gave a median 0.7 of the measured value, and 0.4 to 1.0 for eight in ten. It told them apart no better than one constant does. Hydrogenated silicon came out at a third of the measured value, and a bulk diamond-like carbon at under a tenth. Three carbon films read 0.8 to 1.5 at room temperature, and 0.4 to 0.9 at 100 K.", "cautions": ["Some of these results are doubtful; see the notes after them."], "at_300_k_w_per_m_k": 1.54, "along_x_y_and_z_at_300_k_w_per_m_k": [1.83, 1.01, 1.79], "by_temperature_w_per_m_k": {"100 K": 0.443, "150 K": 0.778, "200 K": 1.08, "250 K": 1.34, "300 K": 1.54, "400 K": 1.84, "500 K": 2.03, "600 K": 2.16}, "notes_on_the_results": {"cautions": ["In this cell, halving or doubling the Gaussian changes the value at 100 K by 22%."]}}, "notes_on_the_results": {"remarks": ["3 of the 6 melts ended with crystallites or stacked layers, and are left out."]}, "run_times": ["r²SCAN+rVV10 relaxation, perturbation theory and Allen–Feldman sums in our DFT code (100 atoms): 332 s on 16 vCPUs (AMD EPYC)."]}